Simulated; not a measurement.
{"formula": "Ta2FeRh9", "space_group": "P4/mmm", "property": "magnetic ground state among collinear orders", "method": {"name": "r²SCAN", "program": "dft", "known_error": "On metals of V to Ni other than oxides and halides in our tests, it told rightly whether a magnet has a net moment or is an antiferromagnet in 82 of 96, made strong magnets' net moments 14% too large on average, and gave moments to 13 of 22 that have no magnetic order. Its competing phases and elements may have used any of our builds. Put on one zero, their energies agreed within 0.13 meV per atom in nine of ten, but about one magnetic run in fifty ended in another state."}, "notes": ["The moments are spins alone, and a site's is that within a sphere whose radius is about 0.4 of its atom's shortest bond.", "A label such as Rh1 counts that element's sites, in the structure's order.", "The values with spin–orbit coupling rest on a further run, with no atom moved and the spins started along c. All the others leave it out.", "The polarisation is averaged over about 0.1 eV.", "Moments that are too large can reverse the polarisation's sign, as they do in iron.", "r²SCAN puts the magnetic metals Cr, Fe and Co too low in energy beside many of their compounds, so one that has been made can seem unstable, most of all where that element is among its competing phases.", "In our tests r²SCAN made most magnetic metals' net moments too large, a few by over half. A weak moment can be several times too large, and even a large one may not be real."], "caution": "Some of these results are doubtful; see the notes after them.", "structure": {"cell": {"a": 3.844, "c": 11.478}, "sites": [["Ta", "2g", 0, 0, 0.3292], ["Fe", "1a", 0, 0, 0], ["Rh", "1c", 0.5, 0.5, 0], ["Rh", "2e", 0, 0.5, 0.5], ["Rh", "2h", 0.5, 0.5, 0.3324], ["Rh", "4i", 0, 0.5, 0.1637]], "relaxed_in": "r²SCAN", "starting_structure": "a calculated one from the Alexandria database"}, "values": {"magnetic_order": "ferromagnetic", "kind_of_order_is_decided_in_this_method": false, "net_moment_μB_per_formula_unit": 3.96, "magnetisation_T": 0.27, "site_moments_μB": {"Fe": 3.42, "Rh1": 0.2, "Rh4": 0.15}, "spin_polarisation_at_fermi_level_percent": 12, "with_spin_orbit": {"sizes_of_spin_moments_μB": {"Fe": 3.43, "Rh": {"from": 0.01, "to": 0.22}}, "net_spin_moment_μB_per_formula_unit": 3.97}, "without_it_on_the_same_k_points": {"sizes_of_spin_moments_μB": {"Fe": 3.44, "Rh": {"from": 0.01, "to": 0.22}}, "net_spin_moment_μB_per_formula_unit": 3.98}, "list_of_orders": [{"order": "parallel spins", "energy_meV_per_magnetic_atom": 0}, {"order": "spins opposed in none of the Fe–Fe pairs at 3.84 Å and all at 11.48 Å", "energy_meV_per_magnetic_atom": 8.3}, {"order": "spins opposed in 1/4 of the Fe–Fe pairs at 3.84 Å and none at 11.48 Å", "energy_meV_per_magnetic_atom": 48}, {"order": "spins opposed in all of the Fe–Fe pairs at 3.84 Å and none at 11.48 Å", "energy_meV_per_magnetic_atom": 65}]}, "ground_state": {"method": "r²SCAN", "program": "dft", "energy_above_hull_meV_per_atom": 11}, "notes_on_the_results": {"notes": ["By their coarse meshes of k-points, the list's energies can be several meV off.", "The magnetic order is undecided, since the lowest states are too close to rank with confidence. One of them has opposed spins and no net moment, and the values are for another.", "This is the lowest state found from eight collinear starts. The list's distances and energies, per Fe, are from rougher runs with fewer k-points, on the structure relaxed from parallel spins. With the full k-points, and relaxed only where that promised a gain, the best other state lies 3.9 meV per Fe higher. The list leaves out further states, from +71 up."]}}